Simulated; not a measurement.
{"formula": "Ca2Zn4InGa3", "space_group": "P-4m2", "property": "optical response and colour of a metal", "method": {"name": "r²SCAN", "program": "dft", "known_error": "In our tests on 21 metals, its reflectance near 633 nm missed the measured one by 4 percentage points in the median, but by 19 to 28 in copper, TiN and AuAl₂, and in an earlier test by 38 in VN."}, "notes": ["The spectrum is that of independent particles, without local fields or spin–orbit coupling. The free electrons' damping isn't calculated, but taken as 0.1 eV. The transitions between bands are smeared by 0.1 eV, and their lifetimes, which would smooth peaks and dips, are left out.", "A reflectance is a flat surface's at normal incidence, and the colour is that of its mirror reflection in daylight. They and ε are means over polarisations. The film is free-standing and has that mean ε, and the sunlight is AM1.5G. The sphere is far smaller than the wavelength, and a value for a range is a mean over photon energy. The dip is the lowest clear local minimum from 390 to 750 nm, and its place is only rough.", "The lowest plasmon is taken as the first energy at which ε₁ rises through zero with an ε₂ under 2, or under 5 if that zero is sharp. The strongest peak of energy loss can lie far higher. Over 8 eV ε₁ often grazes zero, so the plasmon can be many eV wide, and another zero could have counted. Its energy hasn't been tested against measurement."], "structure": {"cell": {"a": 4.22, "c": 11.049}, "sites": [["Ca", "2g", 0, 0.5, 0.2373], ["Zn", "1a", 0, 0, 0], ["Zn", "1b", 0.5, 0.5, 0], ["Zn", "2g", 0, 0.5, 0.6491], ["In", "1c", 0.5, 0.5, 0.5], ["Ga", "1d", 0, 0, 0.5], ["Ga", "2g", 0, 0.5, 0.8697]], "relaxed_in": "r²SCAN", "starting_structure": "a calculated one from the Alexandria database"}, "values": {"unscreened_plasma_energy_of_free_electrons_eV": 6.05, "least_unscreened_plasma_energy_over_polarisations_eV": 5.54, "polarisation_of_plasmon_and_onset": "across c", "lowest_plasmon_eV": 12.71, "interband_onset_eV": null, "reflectance_percent": {"450 nm": 53, "550 nm": 57, "633 nm": 54, "650 nm": 52}, "permittivity_at_633_nm": {"ε1": 0.35, "ε2": 21}, "dip_in_reflectance": {"wavelength_nm": 730, "reflectance_percent": 48}, "interband_ε2": {"0.5 eV": 38, "0.75 eV": 25, "1 eV": 15, "1.25 eV": 12, "1.5 eV": 14, "2 eV": 20, "3 eV": 19, "5 eV": 5.1}, "colour_CIELAB": {"L*": 80, "a*": -4, "b*": 2, "C*": 4}, "sunlight_absorbed_by_an_opaque_piece_percent": 37, "daylight_through_a_10_nm_film_percent": 21, "width_of_hyperbolic_range_eV": 0.0, "absorption_of_a_small_sphere_in_water_um2_per_um3": {"400 to 700 nm": 13, "700 to 1350 nm": 7.5}, "mean_interband_ε2_from_800_to_2500_nm": 18}, "ground_state": {"method": "r²SCAN", "program": "dft", "energy_above_hull_meV_per_atom": 31, "magnetic_order": "none"}, "notes_on_the_results": {"notes": ["The free electrons' plasma energy is 6.05 eV (6.3 across c and 5.5 along c). The plasmon is given for light polarised across c, where the crystal conducts best. That polarisation's ε₁ first rises through zero at 1.62 eV, but with an ε₂ of 19 that is too damped to count as a plasmon. The lowest zero that is sharp, or has little loss, is the plasmon at 12.71 eV.", "Up to 8 eV, the mean ε₂ of the transitions between bands has a local peak of 22 at 2.2 eV. For light polarised across c, the ε₂ of the transitions between bands is already over 1 at 0.3 eV, the lowest energy that is looked at, so no onset is given. A clear window, in which it stays under 1 just above the plasmon, is looked for only where the plasmon lies under 5 eV.", "At 633 nm, by axis, ε is −2.6 + 25i across c and 6.2 + 14i along c. Depending on the polarisation, it reflects 59% across c and 43% along c, a contrast of 16 points.", "Between 0.5 and 5 eV, a small sphere of it in water absorbs with its most prominent peak at 1.57 eV, where its cross-section for each volume is 13 μm² per μm³ and ε is −3.6 + 7.3i for the polarisation that absorbs most. By 5 eV that cross-section has risen further, to 90. The sphere's plasmon needs ε₁ near −3.5 and a small ε₂.", "From 1.89 eV to 2.47 eV, ε₁ is negative for one polarisation and positive for another. But to count as hyperbolic it has to be larger in size than ε₂ in both, and no such range is 0.05 eV wide. Within that stretch it comes nearest at 2.26 eV, where ε is −4.7 + 23i across c and 4.0 + 21i along c."]}, "run_times": {"this_property": ["r²SCAN single point with independent-particle optics (10 atoms, 300 k-points, 75-point k-mesh for the optics, 129 bands, k·p interpolation between the k-points): 91 s on 4 vCPUs (AMD EPYC)."]}}